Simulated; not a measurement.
{"material": "In₀.₁₈₇₅Ga₀.₈₁₂₅As/Ge on Ge(110)", "family": "junctions between semiconductors of different families", "design": {"substrate": "Ge", "face": "110", "first": "In0.1875Ga0.8125As", "second": "Ge"}, "junction": "In₀.₁₈₇₅Ga₀.₈₁₂₅As/Ge on Ge(110)", "substrate": "Ge", "face": "110", "method": "VASP. Each layer is strained to the substrate's lattice and relaxed in r²SCAN+rVV10. Its band edges are HSE06's, plus the shift that spin–orbit coupling gives the valence edge in r²SCAN. A superlattice of the two, relaxed in r²SCAN, lines them up. An alloy's conduction edge is the centre of its lowest unfolded valley. Its valence edge comes from the centre of its cell's three top levels, split again by the standard three-band formula, with its parents' calculated splitting under this strain and the cell's own strength of spin–orbit coupling.", "check_against_measurements": {"summary": "Against 14 measured junctions between families, the barrier for holes missed by 0.38 eV on average and by up to 0.75. Ten have germanium or its tin alloy as one side, six of them from one laboratory, and all ten steps came out too large in size. Only two join a III–V to a II–VI, and both came out about 0.2 eV too small. The other two, with silicon and copper chloride, came out 0.6 eV too small, and silicon-rich layers were left out of these rules after that was seen. Ten were measured on (001), where the offset depends on the interface's make-up, and all were calculated on (110). Barriers for electrons missed by 0.34 on average, their changes were no better than predicting none, and the gaps weren't scored.", "properties": {"barrier for holes": {"bar": "missed, with values 0.38 eV off on average against a bar of 0.34, though its error in a change is 0.17 where predicting no change has 0.49", "least_change_taken_as_resolved": "0.65 eV"}}, "failed": {"barrier for electrons": "an error in a change of 0.34 eV, against a bar of 0.17 and 0.33 for predicting no change"}}, "limits": "The atoms are at rest and the interfaces abrupt. Each layer is taken as coherent and uniform, whether or not it could be grown so. This method's gaps are mostly too small, by up to about 0.3 eV in cubic III–V compounds, 0.5 in cubic II–VI ones and 0.9 in ZnO, so it can close a narrow gap that is really open. Real interfaces between families mix and dope each other, which is left out. Against the centre of the top levels in cells of 256 atoms, in r²SCAN without spin–orbit coupling, an alloy's valence edge was mostly within 0.04 eV, but up to 0.12 too low in alloys of very unlike anions, whose highest, partly localised level lay up to 0.18 above it. The small cell also mixes the valleys, so the conduction edge can lie 0.3 eV above the cell's lowest level, and is then uncertain by about 0.1.", "definition": "A barrier is the step in energy that a carrier meets in passing from the first layer into the second, as the mean of the superlattice's two interfaces. For electrons it is the second layer's conduction edge less the first's, and for holes the first layer's valence edge less the second's.", "barriers_eV": {"HSE06": {"electrons": 0.121, "holes": -0.459}, "HSE06 with spin–orbit coupling": {"electrons": 0.121, "holes": -0.462}}, "alignment_as_calculated": "of type II, with electrons in the first layer and holes in the second, whose edges lie 0.60 eV apart (within the method's error of touching), though its smaller barrier is near enough to zero for the method's error to change the type", "first_layer": {"material": "In0.1875Ga0.8125As", "cell": "one special quasirandom structure of 32 atoms", "unstrained_a_by_Vegards_law_A": 5.733, "mean_strain_in_plane_percent": -1.45, "strain_along_growth_axis_percent": 0.94, "mean_tensile_stress_in_plane_GPa": -2.2, "mean_bond_lengths_A": {"Ga–As": 2.442, "In–As": 2.582}, "band_gap_eV": {"HSE06": 1.15, "HSE06 with spin–orbit coupling": 1.057}, "HSE06_valleys_above_conduction_edge_eV": {"Γ": [0.0], "L": [0.6, 0.6, 0.37, 0.37], "X": [0.82, 0.82, 0.63], "Δ": [0.83, 0.83, 0.64]}, "splitting_of_top_two_valence_bands_from_its_parents_under_this_strain_eV": 0.097, "small_cells_own_highest_level_above_the_valence_edge_eV": 0.011, "structure_before_relaxing": {"cell_A": [[7.99, 0.0, 0.0], [0.0, 11.3, 0.0], [0.0, 0.0, 8.179]], "symbols": ["In", "As", "Ga", "As", "Ga", "As", "Ga", "As", "In", "As", "Ga", "As", "Ga", "As", "Ga", "As", "Ga", "As", "Ga", "As", "Ga", "As", "Ga", "As", "In", "As", "Ga", "As", "Ga", "As", "Ga", "As"], "positions_A": [[0.0, 0.0, 1.022], [0.0, 1.412, 3.067], [1.998, 2.825, 3.067], [1.998, 4.238, 1.022], [0.0, 0.0, 5.112], [0.0, 1.412, 7.157], [1.998, 2.825, 7.157], [1.998, 4.238, 5.112], [0.0, 5.65, 1.022], [0.0, 7.062, 3.067], [1.998, 8.475, 3.067], [1.998, 9.888, 1.022], [0.0, 5.65, 5.112], [0.0, 7.062, 7.157], [1.998, 8.475, 7.157], [1.998, 9.888, 5.112], [3.995, 0.0, 1.022], [3.995, 1.412, 3.067], [5.993, 2.825, 3.067], [5.993, 4.238, 1.022], [3.995, 0.0, 5.112], [3.995, 1.412, 7.157], [5.993, 2.825, 7.157], [5.993, 4.238, 5.112], [3.995, 5.65, 1.022], [3.995, 7.062, 3.067], [5.993, 8.475, 3.067], [5.993, 9.888, 1.022], [3.995, 5.65, 5.112], [3.995, 7.062, 7.157], [5.993, 8.475, 7.157], [5.993, 9.888, 5.112]]}, "structure_after_relaxing": {"cell_A": [[7.99, 0.0, 0.0], [0.0, 11.3, 0.0], [0.0, 0.0, 8.184]], "symbols": ["In", "As", "Ga", "As", "Ga", "As", "Ga", "As", "In", "As", "Ga", "As", "Ga", "As", "Ga", "As", "Ga", "As", "Ga", "As", "Ga", "As", "Ga", "As", "In", "As", "Ga", "As", "Ga", "As", "Ga", "As"], "positions_A": [[-0.0, 0.018, 1.023], [-0.0, 1.46, 3.176], [2.016, 2.807, 3.119], [1.997, 4.053, 1.023], [0.0, 0.017, 5.115], [0.0, 1.46, 7.053], [2.016, 2.807, 7.11], [2.012, 4.253, 5.115], [-0.0, 5.666, 1.023], [0.0, 7.134, 3.162], [2.01, 8.511, 3.119], [2.082, 9.794, 1.023], [0.0, 5.665, 5.115], [-0.0, 7.134, 7.068], [2.01, 8.511, 7.11], [1.997, 9.93, 5.115], [3.995, -0.007, 1.023], [3.995, 1.374, 3.082], [5.974, 2.807, 3.119], [5.993, 4.053, 1.023], [3.995, 0.014, 5.115], [3.995, 1.374, 7.148], [5.974, 2.807, 7.11], [5.979, 4.253, 5.115], [3.995, 5.666, 1.023], [3.995, 7.113, 3.174], [5.98, 8.511, 3.119], [5.908, 9.794, 1.023], [3.995, 5.665, 5.115], [3.995, 7.113, 7.055], [5.98, 8.511, 7.11], [5.993, 9.93, 5.115]]}}, "second_layer": {"material": "Ge", "cell": "four atoms", "unstrained_a_by_Vegards_law_A": 5.65, "mean_strain_in_plane_percent": 0.0, "strain_along_growth_axis_percent": -0.0, "mean_tensile_stress_in_plane_GPa": -0.1, "mean_bond_lengths_A": {"Ge–Ge": 2.447}, "band_gap_eV": {"HSE06": 0.812, "HSE06 with spin–orbit coupling": 0.716}, "HSE06_valleys_above_conduction_edge_eV": {"L": [-0.0, -0.0, 0.0, 0.0], "Γ": [0.09], "Δ": [0.24, 0.24, 0.24], "X": [0.44, 0.44, 0.44]}, "r2SCAN_splitting_of_top_two_valence_bands_eV": 0.0, "structure_before_relaxing": {"cell_A": [[3.995, 0.0, 0.0], [0.0, 5.65, 0.0], [0.0, 0.0, 3.995]], "symbols": ["Ge", "Ge", "Ge", "Ge"], "positions_A": [[0.0, 0.0, 0.999], [0.0, 1.412, 2.996], [1.998, 2.825, 2.996], [1.998, 4.238, 0.999]]}, "structure_after_relaxing": {"cell_A": [[3.995, 0.0, 0.0], [0.0, 5.65, 0.0], [0.0, 0.0, 3.995]], "symbols": ["Ge", "Ge", "Ge", "Ge"], "positions_A": [[0.0, 0.0, 0.999], [0.0, 1.412, 2.996], [1.998, 2.825, 2.996], [1.998, 4.238, 0.999]]}}, "superlattice_before_relaxing": {"cell_A": [[7.99, 0.0, 0.0], [0.0, 11.3, 0.0], [0.0, 0.0, 32.348]], "symbols": ["In", "As", "Ga", "As", "Ga", "As", "Ga", "As", "In", "As", "Ga", "As", "Ga", "As", "Ga", "As", "Ga", "As", "Ga", "As", "Ga", "As", "Ga", "As", "In", "As", "Ga", "As", "Ga", "As", "Ga", "As", "In", "As", "Ga", "As", "Ga", "As", "Ga", "As", "In", "As", "Ga", "As", "Ga", "As", "Ga", "As", "Ga", "As", "Ga", "As", "Ga", "As", "Ga", "As", "In", "As", "Ga", "As", "Ga", "As", "Ga", "As", "Ge", "Ge", "Ge", "Ge", "Ge", "Ge", "Ge", "Ge", "Ge", "Ge", "Ge", "Ge", "Ge", "Ge", "Ge", "Ge", "Ge", "Ge", "Ge", "Ge", "Ge", "Ge", "Ge", "Ge", "Ge", "Ge", "Ge", "Ge", "Ge", "Ge", "Ge", "Ge", "Ge", "Ge", "Ge", "Ge", "Ge", "Ge", "Ge", "Ge", "Ge", "Ge", "Ge", "Ge", "Ge", "Ge", "Ge", "Ge", "Ge", "Ge", "Ge", "Ge", "Ge", "Ge", "Ge", "Ge", "Ge", "Ge", "Ge", "Ge", "Ge", "Ge", "Ge", "Ge"], "positions_A": [[7.99, 0.018, 1.023], [7.99, 1.46, 3.176], [2.016, 2.807, 3.119], [1.997, 4.053, 1.023], [0.0, 0.017, 5.115], [0.0, 1.46, 7.053], [2.016, 2.807, 7.11], [2.012, 4.253, 5.115], [7.99, 5.666, 1.023], [0.0, 7.134, 3.162], [2.01, 8.511, 3.119], [2.082, 9.794, 1.023], [0.0, 5.665, 5.115], [7.99, 7.134, 7.068], [2.01, 8.511, 7.11], [1.997, 9.93, 5.115], [3.995, 11.293, 1.023], [3.995, 1.374, 3.082], [5.974, 2.807, 3.119], [5.993, 4.053, 1.023], [3.995, 0.014, 5.115], [3.995, 1.374, 7.148], [5.974, 2.807, 7.11], [5.979, 4.253, 5.115], [3.995, 5.666, 1.023], [3.995, 7.113, 3.174], [5.98, 8.511, 3.119], [5.908, 9.794, 1.023], [3.995, 5.665, 5.115], [3.995, 7.113, 7.055], [5.98, 8.511, 7.11], [5.993, 9.93, 5.115], [7.99, 0.018, 9.207], [7.99, 1.46, 11.36], [2.016, 2.807, 11.303], [1.997, 4.053, 9.207], [0.0, 0.017, 13.298], [0.0, 1.46, 15.237], [2.016, 2.807, 15.294], [2.012, 4.253, 13.298], [7.99, 5.666, 9.207], [0.0, 7.134, 11.345], [2.01, 8.511, 11.302], [2.082, 9.794, 9.206], [0.0, 5.665, 13.298], [7.99, 7.134, 15.251], [2.01, 8.511, 15.294], [1.997, 9.93, 13.298], [3.995, 11.293, 9.207], [3.995, 1.374, 11.265], [5.974, 2.807, 11.303], [5.993, 4.053, 9.207], [3.995, 0.014, 13.298], [3.995, 1.374, 15.332], [5.974, 2.807, 15.294], [5.979, 4.253, 13.298], [3.995, 5.666, 9.207], [3.995, 7.113, 11.358], [5.98, 8.511, 11.302], [5.908, 9.794, 9.206], [3.995, 5.665, 13.298], [3.995, 7.113, 15.239], [5.98, 8.511, 15.294], [5.993, 9.93, 13.298], [7.99, 0.0, 17.366], [7.99, 1.412, 19.363], [1.998, 2.825, 19.363], [1.998, 4.238, 17.366], [7.99, 0.0, 21.361], [7.99, 1.412, 23.359], [1.998, 2.825, 23.359], [1.998, 4.238, 21.361], [7.99, 0.0, 25.356], [7.99, 1.412, 27.354], [1.998, 2.825, 27.354], [1.998, 4.238, 25.356], [7.99, 0.0, 29.351], [7.99, 1.412, 31.349], [1.998, 2.825, 31.349], [1.998, 4.238, 29.351], [7.99, 5.65, 17.366], [7.99, 7.062, 19.363], [1.998, 8.475, 19.363], [1.998, 9.888, 17.366], [7.99, 5.65, 21.361], [7.99, 7.062, 23.359], [1.998, 8.475, 23.359], [1.998, 9.888, 21.361], [7.99, 5.65, 25.356], [7.99, 7.062, 27.354], [1.998, 8.475, 27.354], [1.998, 9.888, 25.356], [7.99, 5.65, 29.351], [7.99, 7.062, 31.349], [1.998, 8.475, 31.349], [1.998, 9.888, 29.351], [3.995, 0.0, 17.366], [3.995, 1.412, 19.363], [5.993, 2.825, 19.363], [5.993, 4.238, 17.366], [3.995, 0.0, 21.361], [3.995, 1.412, 23.359], [5.993, 2.825, 23.359], [5.993, 4.238, 21.361], [3.995, 0.0, 25.356], [3.995, 1.412, 27.354], [5.993, 2.825, 27.354], [5.993, 4.238, 25.356], [3.995, 0.0, 29.351], [3.995, 1.412, 31.349], [5.993, 2.825, 31.349], [5.993, 4.238, 29.351], [3.995, 5.65, 17.366], [3.995, 7.062, 19.363], [5.993, 8.475, 19.363], [5.993, 9.888, 17.366], [3.995, 5.65, 21.361], [3.995, 7.062, 23.359], [5.993, 8.475, 23.359], [5.993, 9.888, 21.361], [3.995, 5.65, 25.356], [3.995, 7.062, 27.354], [5.993, 8.475, 27.354], [5.993, 9.888, 25.356], [3.995, 5.65, 29.351], [3.995, 7.062, 31.349], [5.993, 8.475, 31.349], [5.993, 9.888, 29.351]]}, "superlattice_after_relaxing": {"cell_A": [[7.99, 0.0, 0.0], [0.0, 11.3, 0.0], [0.0, 0.0, 32.348]], "symbols": ["In", "As", "Ga", "As", "Ga", "As", "Ga", "As", "In", "As", "Ga", "As", "Ga", "As", "Ga", "As", "Ga", "As", "Ga", "As", "Ga", "As", "Ga", "As", "In", "As", "Ga", "As", "Ga", "As", "Ga", "As", "In", "As", "Ga", "As", "Ga", "As", "Ga", "As", "In", "As", "Ga", "As", "Ga", "As", "Ga", "As", "Ga", "As", "Ga", "As", "Ga", "As", "Ga", "As", "In", "As", "Ga", "As", "Ga", "As", "Ga", "As", "Ge", "Ge", "Ge", "Ge", "Ge", "Ge", "Ge", "Ge", "Ge", "Ge", "Ge", "Ge", "Ge", "Ge", "Ge", "Ge", "Ge", "Ge", "Ge", "Ge", "Ge", "Ge", "Ge", "Ge", "Ge", "Ge", "Ge", "Ge", "Ge", "Ge", "Ge", "Ge", "Ge", "Ge", "Ge", "Ge", "Ge", "Ge", "Ge", "Ge", "Ge", "Ge", "Ge", "Ge", "Ge", "Ge", "Ge", "Ge", "Ge", "Ge", "Ge", "Ge", "Ge", "Ge", "Ge", "Ge", "Ge", "Ge", "Ge", "Ge", "Ge", "Ge", "Ge", "Ge"], "positions_A": [[7.99, -0.008, 1.019], [7.99, 1.355, 3.228], [2.015, 2.701, 3.162], [1.996, 4.007, 1.091], [-0.0, -0.083, 5.167], [-0.0, 1.365, 7.104], [2.016, 2.716, 7.139], [2.011, 4.16, 5.147], [7.99, 5.639, 1.024], [0.0, 7.031, 3.216], [2.012, 8.402, 3.161], [2.08, 9.748, 1.09], [-0.0, 5.568, 5.165], [7.99, 7.039, 7.114], [2.011, 8.415, 7.141], [1.999, 9.833, 5.147], [3.995, 11.261, 1.041], [3.995, 1.276, 3.138], [5.976, 2.701, 3.162], [5.994, 4.007, 1.091], [3.995, -0.082, 5.163], [3.995, 1.284, 7.186], [5.975, 2.716, 7.139], [5.979, 4.16, 5.147], [3.995, 5.638, 1.013], [3.995, 7.006, 3.222], [5.979, 8.402, 3.161], [5.91, 9.748, 1.09], [3.995, 5.567, 5.165], [3.995, 7.015, 7.107], [5.979, 8.415, 7.141], [5.992, 9.833, 5.147], [7.99, -0.071, 9.263], [7.99, 1.366, 11.427], [2.017, 2.713, 11.31], [1.996, 3.966, 9.228], [-0.0, -0.08, 13.374], [-0.0, 1.39, 15.331], [1.998, 2.82, 15.341], [2.006, 4.161, 13.286], [7.99, 5.579, 9.259], [-0.0, 7.059, 11.395], [2.012, 8.431, 11.319], [2.083, 9.705, 9.227], [0.0, 5.566, 13.329], [7.99, 7.018, 15.311], [1.995, 8.455, 15.349], [1.998, 9.827, 13.319], [3.995, 11.201, 9.236], [3.995, 1.278, 11.289], [5.973, 2.713, 11.31], [5.994, 3.966, 9.228], [3.995, -0.08, 13.323], [3.995, 1.391, 15.295], [5.993, 2.82, 15.341], [5.985, 4.161, 13.286], [3.995, 5.577, 9.268], [3.995, 7.031, 11.423], [5.978, 8.431, 11.319], [5.908, 9.705, 9.227], [3.995, 5.569, 13.363], [3.995, 7.029, 15.329], [5.995, 8.455, 15.349], [5.993, 9.827, 13.319], [7.99, 0.036, 17.367], [7.99, 1.509, 19.322], [1.998, 2.92, 19.327], [1.998, 4.276, 17.295], [7.99, 0.089, 21.313], [7.99, 1.503, 23.308], [1.998, 2.915, 23.333], [1.998, 4.325, 21.331], [7.99, 0.094, 25.302], [7.99, 1.513, 27.288], [1.996, 2.926, 27.343], [1.998, 4.331, 25.332], [7.99, 0.102, 29.269], [7.99, 1.477, 31.262], [2.019, 2.825, 31.3], [2.007, 4.34, 29.356], [7.99, 5.683, 17.363], [7.99, 7.161, 19.318], [1.998, 8.574, 19.329], [1.996, 9.925, 17.292], [7.99, 5.739, 21.314], [7.99, 7.155, 23.312], [1.998, 8.568, 23.332], [1.997, 9.976, 21.332], [7.99, 5.741, 25.307], [7.99, 7.142, 27.308], [1.994, 8.561, 27.338], [1.996, 9.979, 25.337], [7.99, 5.748, 29.316], [7.99, 7.166, 31.297], [2.013, 8.541, 31.292], [1.999, 10.004, 29.326], [3.995, 0.035, 17.344], [3.995, 1.506, 19.312], [5.992, 2.92, 19.327], [5.992, 4.276, 17.295], [3.995, 0.089, 21.314], [3.995, 1.5, 23.318], [5.992, 2.915, 23.333], [5.992, 4.325, 21.331], [3.995, 0.094, 25.325], [3.995, 1.517, 27.321], [5.995, 2.926, 27.343], [5.992, 4.331, 25.332], [3.995, 0.101, 29.312], [3.995, 1.389, 31.384], [5.971, 2.825, 31.3], [5.983, 4.34, 29.356], [3.995, 5.684, 17.37], [3.995, 7.161, 19.322], [5.992, 8.574, 19.329], [5.994, 9.925, 17.292], [3.995, 5.739, 21.313], [3.995, 7.155, 23.307], [5.992, 8.568, 23.332], [5.993, 9.976, 21.332], [3.995, 5.743, 25.298], [3.995, 7.156, 27.287], [5.996, 8.561, 27.338], [5.994, 9.979, 25.337], [3.995, 5.753, 29.275], [3.995, 7.138, 31.263], [5.978, 8.541, 31.292], [5.992, 10.004, 29.326]]}, "run_times": ["r²SCAN+rVV10 relaxation of a strained layer in VASP, 2 runs (4 to 32 atoms): 65 to 1,808 s each on 16 vCPUs (AMD EPYC, Intel Xeon).", "r²SCAN and HSE06 levels of a strained layer in VASP, 2 runs (4 to 32 atoms): 246 to 1,892 s each on 16 vCPUs (AMD EPYC, Intel Xeon).", "r²SCAN levels of a strained layer, without and with spin–orbit coupling, in VASP, 2 runs (4 to 32 atoms): 62 to 847 s each on 16 vCPUs (AMD EPYC, Intel Xeon).", "r²SCAN relaxation of the superlattice in VASP (128 atoms): 2,479 s on 60 vCPUs (AMD EPYC)."]}